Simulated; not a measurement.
{"formula": "V2O5", "space_group": "P2_1/m", "property": "point defect", "of": {"defect": "C on O's site", "site": ["O", "2e", 0.6765, 0.25, 0.0038]}, "method": {"name": "HSE06 supercell at one k-point, with the atoms held where r²SCAN+rVV10 left them after a search in PBEsol, and corrected for its size", "program": "VASP 6.6.1, with our DFT code for the band gap and the permittivities, and pydefect 0.10.1 for the correction", "known_error": "Only two deep acceptors' levels were checked, which were 0.06 and 0.13 eV deeper than measured."}, "notes": ["The remaining notes are on the crystal's structure and ground state.", "The measured crystal that matches it was made under high pressure, and may be only metastable at normal pressure.", "A real form can lie above another if it is made at high pressure or temperature. DFT can also misrank two forms, as r²SCAN puts rutile above anatase, and hcp Co above bcc.", "The gap in r²SCAN+rVV10 is typically 20 to 30% too narrow, by our tests."], "caution": "Some of these results are doubtful; see the notes after them.", "structure": {"cell": {"a": 6.261, "b": 3.537, "c": 7.043, "beta": 90.46}, "sites": [["V", "2e", 0.1953, 0.25, 0.4002], ["V", "2e", 0.742, 0.25, 0.2181], ["O", "2e", 0.0369, 0.25, 0.1983], ["O", "2e", 0.261, 0.25, 0.6958], ["O", "2e", 0.4397, 0.25, 0.3242], ["O", "2e", 0.6765, 0.25, 0.0038], ["O", "2e", 0.8542, 0.25, 0.5325]], "relaxed_in": "r²SCAN+rVV10", "starting_structure": "a measured one from the Crystallography Open Database"}, "values": {"stable_charges": null, "transition_levels": null}, "ground_state": {"method": "r²SCAN+rVV10", "program": "our DFT code", "energy_above_hull_meV_per_atom": 16, "magnetic_order": "none"}, "notes_on_the_results": {"notes": ["Charges from +4 to −2 were calculated, in a supercell of 84 atoms whose images lie 10.0 Å apart. There, at one mean-value k-point, away from Γ, VASP relaxed 27 defect structures with PBEsol, and then, with r²SCAN+rVV10, the best at each charge that the defect held. A relaxation stops, often at its first step in the second functional, once it is predicted to gain under 4 meV more in the first or 8 meV in the second, and that gain is counted. One that runs out of steps may have up to 50 meV left. The size correction (after Kumagai and Oba) uses a static permittivity of 6 to 48 by axis. Of three sites it is on the one that is lowest at a charge of −2, by 2.83 and 3.00 eV in PBEsol. Its other charges were started only there, and on another site its levels may differ. Of the five sites that O has, only three were calculated.", "VASP then ran HSE06 on four of the defect's structures and on the perfect cell, with the atoms held. Those are the states that were stable in r²SCAN or might become so, and the hybrid hasn't tested any other charge. The valence-band top is the perfect cell's highest level, moved by r²SCAN's step from its k-point to the true top, and the gap of 2.9 eV is HSE06's by our DFT code.", "Its levels in HSE06 aren't settled, since not every run finished soundly.", "Counting from the valence-band top, the study from r²SCAN+rVV10's energies, in the same gap, has (+4/+3) at 0.87 eV; (+3/0) unsettled at 2.41 eV. Not all of that study's levels are settled.", "These further numbers aren't settled. By HSE06's own states, at +4, +3 and 0, (+4/+3) lies 0.25 eV above the valence-band top, and (+3/0) lies 0.74 eV below the conduction-band bottom.", "The remaining notes are on the crystal's structure and ground state.", "The crystal lies 16 meV per atom above another structure of this formula, one from our own calculations in space group P4/n."]}, "run_times": {"this_property": ["Our DFT code, r²SCAN single point, 2 runs (14 atoms): 8 s (60 k-points) and 17 s (252 k-points) on 4 vCPUs.", "Our DFT code, r²SCAN single point with band energies (14 atoms, 60 k-points, bands at 137 k-points): 7 s on 16 vCPUs (AMD EPYC).", "Our DFT code, r²SCAN single point with band energies, 4 runs (14 atoms): from 6 s (60 k-points, bands at 10 k-points) to 11 s (108 k-points, bands at 4 k-points) on 4 vCPUs, summing to 37 s.", "Our DFT code, HSE06 single point with band energies (14 atoms, 72 k-points, bands at 6 k-points): 93 s on 16 vCPUs (AMD EPYC).", "Our DFT code, r²SCAN DFPT Γ-point phonons, permittivity and Born charges with their ground state (14 atoms, 96 k-points, further k-points of its own for the field's response): 23 s on 16 vCPUs (AMD EPYC).", "pydefect, finite-size charge corrections, 27 runs: 2 to 3 s each on 4 vCPUs, summing to 72 s.", "Its runs, timed or not, include those on the perfect crystal, and the semilocal search for the defect's structures."]}}